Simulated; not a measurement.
{"formula": "Pt2B", "space_group": "P6_3/mmc", "property": "relaxed structure and ground state", "method": {"name": "PBE", "program": "dft", "in_general": "The crystal is relaxed with density functional theory in a plane-wave PAW code, using PBE, a GGA functional, with spin. DFT starts from a learned potential's guess (PET-MAD or PET-OMat) where that lies near the starting structure, and from the starting structure too where the guess goes far. A few collinear magnetic orders are tried wherever a moment survives, and the relaxation keeps the starting symmetry unless such an order lowers it. All this is at 0 K, for perfectly ordered crystals, without zero-point energy, spin–orbit coupling, a Hubbard U or long-range dispersion forces."}, "structure": {"cell": {"a": 2.94, "c": 10.42}, "sites": [["Pt", "4f", "1/3", "2/3", 0.6163], ["B", "2c", "1/3", "2/3", 0.25]], "relaxed_in": "PBE", "starting_structure": "a calculated one from the Materials Project", "before_relaxation": {"space_group": "P6_3/mmc", "cell": {"a": 2.928, "c": 10.357}, "sites": [["Pt", "4f", "1/3", "2/3", 0.6162], ["B", "2c", "1/3", "2/3", 0.25]]}}, "values": {"volume_Å3_per_atom": 13.0, "density_g_per_cm3": 17.07, "formation_energy_eV_per_atom": -0.183, "band_gap_eV": 0.0, "magnetic_order": "none"}, "notes_on_the_results": {"notes": ["Relaxed Pt₂B: space group P6_3/mmc, 6 atoms in the primitive cell, 13.00 Å³ per atom, 17.07 g/cm³", "Neighbours: Pt has 3 B at 2.20 Å and 10 Pt (1 at 2.79, 6 at 2.94 and 3 at 2.96 Å). B has 6 Pt at 2.20 Å [BPt₆ trigonal prism].", "Formation energy: −0.183 eV per atom, from fcc Pt (space group Fm-3m) and α-rhombohedral B (space group R-3m).", "Magnetism: no moments. No lower state came from starting with parallel spins.", "Band gap (PBE): none, so it is a metal. The density of states at the Fermi level, averaged over about 0.1 eV, is 0.65 per eV per atom."], "on_the_method": {"caveats": ["This is the hexagonal structure that was first published. A later study finds Pt₂B to be monoclinic."]}}, "run_times": {"this_calculation": ["PBE single point, 5 runs (6 atoms): from 5 s (192 k-points, spin-polarised) to 7 s (576 k-points, spin-polarised, light settings) on 4 vCPUs (AMD EPYC), summing to 31 s.", "PBE relaxation, 2 runs (6 atoms): 8 s (1,445 k-points, 4 steps) and 11 s (676 k-points, 7 steps) on 4 vCPUs (AMD EPYC).", "PBE single point with band energies (6 atoms, 676 k-points, bands at 226 k-points): 7 s on 4 vCPUs (AMD EPYC).", "Together these used 3.8 vCPU-minutes."]}}